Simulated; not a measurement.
{"formula": "Ba3Cu2O4F2", "space_group": "I4/mmm", "property": "band gap", "method": {"name": "HSE06, without phonons or spin–orbit coupling", "program": "dft", "known_error": "In our tests on nine magnetic oxides of copper, HSE06's gap was always wider than the measured one, by 1.4 eV on average."}, "notes": ["Whether the gap is direct is judged in the zone of the magnetic cell, which is twice as large as the crystal's primitive cell and folds its bands.", "The remaining notes are on the crystal's structure and ground state.", "r²SCAN can choose the wrong magnetic order, or give one to a crystal that really has none."], "structure": {"cell": {"a": 3.941, "c": 22.139}, "sites": [["Ba", "2a", 0, 0, 0], ["Ba", "4e", 0, 0, 0.1705], ["Cu", "4e", 0, 0, 0.4136], ["O", "8g", 0, 0.5, 0.0874], ["F", "4e", 0, 0, 0.2945]], "relaxed_in": "r²SCAN", "starting_structure": "a calculated one from the Alexandria database"}, "values": {"band_gap_eV": 2.33, "gap_type": "indirect", "least_direct_gap_eV": 3.31, "sizes_of_the_largest_moments_within_atomic_spheres_μB": {"Cu": 0.65}}, "ground_state": {"method": "r²SCAN", "program": "dft", "energy_above_hull_meV_per_atom": 24, "band_gap_eV": 0.26, "magnetic_order": "antiferromagnetic"}, "run_times": {"this_property": ["HSE06 single point with band energies (22 atoms, 36 k-points, bands at 6 k-points, spin-polarised): 1.7 min on 16 vCPUs (AMD EPYC)."]}}